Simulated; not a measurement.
{"formula": "Pb(OH)Cl", "space_group": "C2/m", "property": "point defect", "of": {"defect": "F on O's site"}, "method": {"name": "HSE06 supercell at one k-point, with the atoms held where r²SCAN+rVV10 left them after a search in PBEsol, and corrected for its size", "program": "VASP 6.6.1, with our DFT code for the band gap and the permittivities, and pydefect 0.10.1 for the correction"}, "notes": ["Charges from +3 to −1 were calculated, in a supercell of 64 atoms whose images lie 10.8 Å apart. There, at one mean-value k-point, away from Γ, VASP relaxed 17 defect structures with PBEsol, and then, with r²SCAN+rVV10, the best at each charge that the defect held. A relaxation stops, often at its first step in the second functional, once it is predicted to gain under 4 meV more in the first or 8 meV in the second, and that gain is counted. One that runs out of steps may have up to 50 meV left. The size correction (after Kumagai and Oba) uses a static permittivity of 15 to 27 by axis.", "Only the nearest neighbours are listed, so longer bonds may be left out.", "In such a compound of Pb, HSE06's gap may be too wide as well as too narrow, and the levels' depths err with it.", "The remaining notes are on the crystal's structure and ground state.", "The gap in r²SCAN+rVV10 is typically 20 to 30% too narrow, by our tests.", "With spin–orbit coupling a gap in r²SCAN+rVV10 is usually too narrow, so it needn't be nearer the real one than the gap without."], "caution": "Some of these results are doubtful; see the notes after them.", "values": {"host_band_gap_eV": 3.78, "stable_charges": null, "transition_levels": [{"charges": "+3/+1", "above_valence_band_eV": null, "below_conduction_band_eV": null}, {"charges": "+1/-1", "above_valence_band_eV": null, "below_conduction_band_eV": null}]}, "structure": {"cell": {"a": 10.811, "b": 3.996, "c": 7.202, "beta": 117.46}, "sites": [["Pb", "4i", 0.1716, 0, 0.2379], ["O", "4i", 0.2002, 0, 0.5875], ["H", "4i", 0.1177, 0, 0.6078], ["Cl", "4i", 0.4334, 0, 0.1928]], "relaxed_in": "r²SCAN+rVV10", "starting_structure": "a measured one from the Crystallography Open Database"}, "ground_state": {"method": "r²SCAN+rVV10", "program": "our DFT code", "energy_above_hull_meV_per_atom": 0, "magnetic_order": "none"}, "repeats": [{"of": "the study of a defect in HSE06", "report": ["Where the record gives no value, any figure that this repeat has for it isn't a value either.", "Our DFT code repeated one HSE06 run for each charge that counts, on the structure that was picked from VASP's runs, with its own PAW files. Counting from the valence-band top, it has (+3/+1) unsettled at 0.36 eV (unsettled at 0.36 eV); (+1/−1) at 3.06 eV (3.04 eV). VASP's values are in brackets. The gap, the step from the supercell's k-point to the true valence-band top and the permittivity weren't repeated. Our DFT code's orbitals weren't examined, so VASP's runs decide which states count."], "run_times": {"this_calculation": ["Our DFT code, HSE06 single point, 5 runs (64 atoms, 1 k-point): from 59 s (charged cell) to 3.1 min (spin-polarised) on 16 vCPUs (Intel Xeon), summing to 7.9 min.", "pydefect, finite-size charge corrections, 3 runs: 2 s each on 4 vCPUs (Intel Xeon), summing to 6 s.", "Our DFT code, r²SCAN+rVV10 single point with band energies (8 atoms, 144 k-points, bands at 26 k-points): 9 s on 4 vCPUs (Intel Xeon).", "Together these used 2.1 vCPU-hours."]}}], "notes_on_the_results": {"notes": ["VASP then ran HSE06 on four of the defect's structures and on the perfect cell, with the atoms held. Those are the states that were stable in r²SCAN or might become so, and the hybrid hasn't tested any other charge. The valence-band top is the perfect cell's highest level, moved by r²SCAN's step from its k-point to the true top, and the gap of 3.8 eV is HSE06's by our DFT code. These values leave out spin–orbit coupling, which narrows the ground state's gap by 0.29 eV.", "As the Fermi level rises through the gap, the defect's charge seems to go from +3 to +1, then −1. (+3/+1) isn't settled: at a charge of +2, not every starting structure settled in the search for a distortion that traps its electron. Whatever that state's energy, the charges +3 and +1 cross 0.36 eV above the valence-band top and 3.42 eV below the conduction-band bottom. The charge of +1 may not be stable at all, since the state at a charge of +2 may lie lower. (+1/−1) isn't settled, and came out 3.04 eV above the valence-band top and 0.74 eV below the conduction-band bottom. It takes more than one electron at once (negative U), and there the charge 0 lies 0.73 eV higher by a hydrogen-like estimate.", "Counting from the valence-band top, the study from r²SCAN+rVV10's energies, in the same gap, has (+3/+1) unsettled at 0.24 eV; (+1/−1) at 2.85 eV.", "At a charge of +1, it has 1 H at 1.02 Å, where O had 1 H at 0.97 Å, and lies 0.4 Å off the site, and one H atom has moved 0.7 Å off its site. At a charge of −1, it has 3 Pb at 2.32 to 2.45 Å, 1 H at 2.33 Å and 2 O at 2.74 Å, where O had 1 H at 0.97 Å, 3 Pb at 2.39 to 2.43 Å and 2 O at 2.83 Å, and lies 0.6 Å off the site, and one H atom has moved 1.2 Å away from the defect's site. At a charge of +3, it has 1 H at 1.00 Å, where O had 1 H at 0.97 Å, and lies 0.6 Å off the site, and one Cl atom has moved 1.1 Å off its site.", "Not every starting structure settled in the search for a distortion that traps an electron at a charge of +3, so a lower state at a charge of +2 may have been missed."], "on_the_method": {"known_error": "Twenty donors' levels were 0.13 eV from measured ones on average, but the eight deeper than 0.1 eV were 0.3 off and the worst 1.2."}}, "run_times": {"this_property": ["Our DFT code, r²SCAN single point, 2 runs (8 atoms): 6 s (72 k-points) and 9 s (288 k-points) on 4 vCPUs (AMD EPYC).", "Our DFT code, r²SCAN single point with band energies, 3 runs (8 atoms, 72 k-points): from 7 s (bands at 29 k-points) to 11 s (bands at 150 k-points) on 4 vCPUs (AMD EPYC), summing to 25 s.", "Our DFT code, HSE06 single point with band energies (8 atoms, 36 k-points, bands at 2 k-points): 16 s on 16 vCPUs (AMD EPYC).", "Our DFT code, r²SCAN single point with band energies (8 atoms, 144 k-points, bands at 4 k-points): 9 s on 4 vCPUs (AMD EPYC).", "Our DFT code, r²SCAN DFPT Γ-point phonons, permittivity and Born charges with their ground state (8 atoms, 72 k-points, further k-points of its own for the field's response): 15 s on 16 vCPUs (AMD EPYC).", "Our DFT code, r²SCAN DFPT Γ-point phonons with their ground state (8 atoms, 288 k-points): 18 s on 16 vCPUs (AMD EPYC).", "pydefect, finite-size charge corrections, 29 runs: 2 to 5 s each on 4 vCPUs, summing to 84 s.", "Its runs, timed or not, include those on the perfect crystal, and the semilocal search for the defect's structures."]}}